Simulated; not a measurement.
{"material": "In₂Se₃-tet on HfSe₃", "family": "stacked monolayers of unlike semiconductors", "design": {"first": "HfSe3", "second": "In2Se3-tet"}, "what": "The band offsets of one monolayer on another. The barrier for an electron is the second sheet's conduction edge less the first's, and for a hole the first's valence edge less the second's. Where a sheet's two faces are of different elements, the one named last faces the other sheet. A polar sheet's free structure may be given either way up. No sheet's stability was tested. Structures are Cartesian, in Å.", "method": "Each free sheet is relaxed in r²SCAN+rVV10 within its structure type, after a rough relaxation in PBEsol. Its band edges against the vacuum are HSE06's, with r²SCAN's shift by spin–orbit coupling. A slightly strained common cell, relaxed in r²SCAN+rVV10, adds the dipole that joining makes. It stands for a twisted or incommensurate stack, on which the spacing and binding depend. The sheets' mixing of states and screening of each other are left out, as are excitons, and an alloy is one ordered cell. All is in VASP, without spin polarisation.", "check_against_measurements": {"summary": "No barrier for electrons was scored against a measurement in this family. Five between dichalcogenides of Mo, W or Pt were missed by 0.07 eV on average (Baranowski 2017, Li 2021, Catanzaro 2023, Zhao 2024, Zhang 2025). The one that was found for another sheet, from MoS₂ into BN, is converted from two measurements for holes that disagree (Xing 2020, Huberich 2026), and the calculation is 1.3 eV under their mean. The barrier for holes failed its check, mostly through doubtful measurements that it missed by up to 2.8 eV, as from WSe₂ into SnS₂ (Zribi 2019). It was 0.4 to 0.5 eV too small into BN from three dichalcogenides (Ulstrup 2019, Sushko 2020, Magorrian 2022), and 0.4 too large from MoSe₂ into PbI₂ (Xiao 2020). From WS₂ into GaS it is 0.97 eV, against 0.58 for stoichiometric GaS and 0.92 for a sulphur-poor film (Lu 2021). The least change below is a guess from those misses. No binding energy was checked.", "properties": {"barrier for electrons": {"bar": "unchecked", "least_change_taken_as_resolved": "0.6 eV"}}, "failed": {"barrier for holes": "an error in a change of 1.12 eV, against a bar of 0.35 and 1.07 for predicting no change, mostly through three doubtful measurements among nine"}}, "caution": "Some of these results are doubtful; see the notes after them.", "first": {"name": "HfSe3", "formula": "HfSe3", "structure_type": "chains of trigonal prisms, like ZrSe₃", "edges_against_the_facing_vacuum_eV": {"r2SCAN": {"valence": -5.581, "conduction": -4.835}, "HSE06": {"valence": -5.812, "conduction": -4.623}, "HSE06_with_spin_orbit_shift": {"valence": -5.667, "conduction": -4.614}}, "edges_in_this_cell's_zone": ["Γ", "0.60 Å⁻¹ from Γ"], "gap_eV": 1.053, "least_direct_gap_eV": 1.245, "vacuum_rise_from_far_to_facing_side_eV": 0.0, "before_relaxing": {"symbols": ["Se", "Hf", "Se", "Se", "Hf", "Se", "Se", "Se"], "cell": [[3.7495, 0.0, 0.0], [0.0, 5.448172, 0.0], [0.0, 0.0, 20.192354]], "positions": [[2.812125, 4.730988, 7.0], [0.937375, 3.537263, 8.615598], [2.812125, 2.343537, 7.0], [2.812125, 3.537263, 10.597301], [2.812125, 0.813177, 11.576756], [0.937375, 0.813177, 9.595053], [0.937375, 5.067623, 13.192354], [0.937375, 2.006902, 13.192354]]}, "relaxed": {"symbols": ["Se", "Hf", "Se", "Se", "Hf", "Se", "Se", "Se"], "cell": [[3.722391, 0.0, 0.0], [0.0, 5.417273, 0.0], [0.0, 0.0, 20.156427]], "positions": [[2.791793, 4.696473, 7.0], [0.930598, 3.517202, 8.612925], [2.791793, 2.337931, 7.0], [2.791793, 3.517202, 10.576239], [2.791793, 0.808565, 11.543501], [0.930598, 0.808565, 9.580187], [0.930598, 5.046568, 13.156427], [0.930598, 1.987836, 13.156427]]}}, "second": {"name": "In2Se3-tet", "formula": "In2Se3", "structure_type": "the polar α form, whose octahedral In is nearer the other sheet for oct, and whose tetrahedral In for tet", "edges_against_the_facing_vacuum_eV": {"r2SCAN": {"valence": -5.31, "conduction": -4.104}, "HSE06": {"valence": -5.556, "conduction": -3.999}, "HSE06_with_spin_orbit_shift": {"valence": -5.501, "conduction": -3.997}}, "edges_in_this_cell's_zone": ["Γ", "Γ"], "gap_eV": 1.504, "least_direct_gap_eV": 1.504, "vacuum_rise_from_far_to_facing_side_eV": -1.433, "before_relaxing": {"symbols": ["Se", "In", "Se", "In", "Se"], "cell": [[4.0348, 0.0, 0.0], [-2.0174, 3.494239, 0.0], [0.0, 0.0, 20.217328]], "positions": [[0.0, 0.0, 7.0], [0.0, 2.329493, 8.199109], [0.0, 2.329493, 10.819109], [2.0174, 1.164746, 12.018218], [0.0, 0.0, 13.217328]]}, "relaxed": {"symbols": ["Se", "In", "Se", "In", "Se"], "cell": [[4.032916, 0.0, 0.0], [-2.016458, 3.492607, 0.0], [0.0, 0.0, 20.744168]], "positions": [[0.0, 0.0, 7.0], [-0.0, 2.328405, 8.237844], [-0.0, 2.328405, 10.748834], [2.016458, 1.164202, 12.42927], [0.0, 0.0, 13.744168]]}}, "alignment": "type II, with electrons in HfSe₃ and holes in In₂Se₃-tet, 0.87 eV apart", "barriers_from_first_into_second_eV": {"electron": 0.634, "hole": -0.183}, "stack": {"principal_strains": [[0.0032, -0.0226], [0.0242, -0.0032]], "spacing_A": 3.547, "rigid_binding_meV_per_A2": 14.07, "rise_of_second_sheet_by_the_dipole_eV": 0.017, "before_relaxing": {"symbols": ["Se", "Hf", "Se", "Se", "Hf", "Se", "Se", "Se", "Se", "Hf", "Se", "Se", "Hf", "Se", "Se", "Se", "Se", "Hf", "Se", "Se", "Hf", "Se", "Se", "Se", "Se", "Hf", "Se", "Se", "Hf", "Se", "Se", "Se", "Se", "Hf", "Se", "Se", "Hf", "Se", "Se", "Se", "Se", "Hf", "Se", "Se", "Hf", "Se", "Se", "Se", "Se", "Hf", "Se", "Se", "Hf", "Se", "Se", "Se", "Se", "Hf", "Se", "Se", "Hf", "Se", "Se", "Se", "Se", "In", "Se", "In", "Se", "Se", "In", "Se", "In", "Se", "Se", "In", "Se", "In", "Se", "Se", "In", "Se", "In", "Se", "Se", "In", "Se", "In", "Se", "Se", "In", "Se", "In", "Se", "Se", "In", "Se", "In", "Se", "Se", "In", "Se", "In", "Se", "Se", "In", "Se", "In", "Se", "Se", "In", "Se", "In", "Se", "Se", "In", "Se", "In", "Se"], "cell": [[10.752634, 0.0, 0.0], [0.378149, 14.711397, 0.0], [0.0, 0.0, 30.176595]], "positions": [[4.873675, 8.275161, 7.0], [3.750588, 10.114085, 8.612925], [2.532964, 8.275161, 7.0], [3.70332, 8.275161, 10.576239], [1.015161, 8.275161, 11.543501], [1.062429, 10.114085, 9.580187], [5.268392, 10.114085, 13.156427], [2.232785, 10.114085, 13.156427], [10.249992, 8.275161, 7.0], [9.126905, 10.114085, 8.612925], [7.909281, 8.275161, 7.0], [9.079636, 8.275161, 10.576239], [6.391477, 8.275161, 11.543501], [6.438746, 10.114085, 9.580187], [10.644708, 10.114085, 13.156427], [7.609101, 10.114085, 13.156427], [4.779138, 4.597312, 7.0], [3.656051, 6.436236, 8.612925], [2.438427, 4.597312, 7.0], [3.608782, 4.597312, 10.576239], [0.920623, 4.597312, 11.543501], [0.967892, 6.436236, 9.580187], [5.173854, 6.436236, 13.156427], [2.138247, 6.436236, 13.156427], [10.155455, 4.597312, 7.0], [9.032368, 6.436236, 8.612925], [7.814744, 4.597312, 7.0], [8.985099, 4.597312, 10.576239], [6.29694, 4.597312, 11.543501], [6.344209, 6.436236, 9.580187], [10.550171, 6.436236, 13.156427], [7.514564, 6.436236, 13.156427], [4.684601, 0.919463, 7.0], [3.561514, 2.758387, 8.612925], [2.34389, 0.919463, 7.0], [3.514245, 0.919463, 10.576239], [0.826086, 0.919463, 11.543501], [0.873355, 2.758387, 9.580187], [5.079317, 2.758387, 13.156427], [2.04371, 2.758387, 13.156427], [10.060917, 0.919463, 7.0], [8.937831, 2.758387, 8.612925], [7.720207, 0.919463, 7.0], [8.890562, 0.919463, 10.576239], [6.202403, 0.919463, 11.543501], [6.249672, 2.758387, 9.580187], [10.455634, 2.758387, 13.156427], [7.420027, 2.758387, 13.156427], [4.968212, 11.95301, 7.0], [3.845125, 13.791934, 8.612925], [2.627501, 11.95301, 7.0], [3.797857, 11.95301, 10.576239], [1.109698, 11.95301, 11.543501], [1.156966, 13.791934, 9.580187], [5.362929, 13.791934, 13.156427], [2.327322, 13.791934, 13.156427], [10.344529, 11.95301, 7.0], [9.221442, 13.791934, 8.612925], [8.003818, 11.95301, 7.0], [9.174173, 11.95301, 10.576239], [6.486015, 11.95301, 11.543501], [6.533283, 13.791934, 9.580187], [10.739246, 13.791934, 13.156427], [7.703638, 13.791934, 13.156427], [8.439492, 12.206597, 16.432427], [7.730521, 9.977598, 17.670271], [7.730521, 9.977598, 20.181261], [6.147171, 11.760798, 21.861697], [8.439492, 12.206597, 23.176595], [9.313872, 8.194398, 16.432427], [8.604902, 5.965398, 17.670271], [8.604902, 5.965398, 20.181261], [7.021552, 7.748599, 21.861697], [9.313872, 8.194398, 23.176595], [10.188253, 4.182199, 16.432427], [9.479283, 1.953199, 17.670271], [9.479283, 1.953199, 20.181261], [7.895932, 3.7364, 21.861697], [10.188253, 4.182199, 23.176595], [4.56382, 13.543997, 16.432427], [3.85485, 11.314997, 17.670271], [3.85485, 11.314997, 20.181261], [2.271499, 13.098198, 21.861697], [4.56382, 13.543997, 23.176595], [5.438201, 9.531798, 16.432427], [4.729231, 7.302798, 17.670271], [4.729231, 7.302798, 20.181261], [3.14588, 9.085998, 21.861697], [5.438201, 9.531798, 23.176595], [6.312581, 5.519599, 16.432427], [5.603611, 3.290599, 17.670271], [5.603611, 3.290599, 20.181261], [4.020261, 5.073799, 21.861697], [6.312581, 5.519599, 23.176595], [7.186962, 1.5074, 16.432427], [6.856141, 13.989797, 17.670271], [6.856141, 13.989797, 20.181261], [4.894642, 1.0616, 21.861697], [7.186962, 1.5074, 23.176595], [1.562529, 10.869198, 16.432427], [0.853559, 8.640198, 17.670271], [0.853559, 8.640198, 20.181261], [10.022842, 10.423398, 21.861697], [1.562529, 10.869198, 23.176595], [2.43691, 6.856999, 16.432427], [1.72794, 4.627999, 17.670271], [1.72794, 4.627999, 20.181261], [10.897223, 6.411199, 21.861697], [2.43691, 6.856999, 23.176595], [3.311291, 2.844799, 16.432427], [2.602321, 0.6158, 17.670271], [2.602321, 0.6158, 20.181261], [1.01897, 2.399, 21.861697], [3.311291, 2.844799, 23.176595], [0.31, 0.17, 16.432427], [10.731812, 12.652397, 17.670271], [10.731812, 12.652397, 20.181261], [9.148462, 14.435597, 21.861697], [0.31, 0.17, 23.176595]]}, "relaxed": {"symbols": ["Se", "Hf", "Se", "Se", "Hf", "Se", "Se", "Se", "Se", "Hf", "Se", "Se", "Hf", "Se", "Se", "Se", "Se", "Hf", "Se", "Se", "Hf", "Se", "Se", "Se", "Se", "Hf", "Se", "Se", "Hf", "Se", "Se", "Se", "Se", "Hf", "Se", "Se", "Hf", "Se", "Se", "Se", "Se", "Hf", "Se", "Se", "Hf", "Se", "Se", "Se", "Se", "Hf", "Se", "Se", "Hf", "Se", "Se", "Se", "Se", "Hf", "Se", "Se", "Hf", "Se", "Se", "Se", "Se", "In", "Se", "In", "Se", "Se", "In", "Se", "In", "Se", "Se", "In", "Se", "In", "Se", "Se", "In", "Se", "In", "Se", "Se", "In", "Se", "In", "Se", "Se", "In", "Se", "In", "Se", "Se", "In", "Se", "In", "Se", "Se", "In", "Se", "In", "Se", "Se", "In", "Se", "In", "Se", "Se", "In", "Se", "In", "Se", "Se", "In", "Se", "In", "Se"], "cell": [[10.752634, 0.0, 0.0], [0.378149, 14.711397, 0.0], [0.0, 0.0, 30.443139]], "positions": [[4.879843, 8.253992, 7.000316], [3.751063, 10.114673, 8.622879], [2.526046, 8.297328, 7.003294], [3.703845, 8.275487, 10.600631], [1.00635, 8.271682, 11.568939], [1.061991, 10.114496, 9.595546], [5.253481, 10.150891, 13.159034], [2.242356, 10.075691, 13.187975], [10.255947, 8.253974, 7.0], [9.127481, 10.114231, 8.62282], [7.902283, 8.29744, 7.00289], [9.079456, 8.275798, 10.604773], [6.394663, 8.278574, 11.572053], [6.44256, 10.114823, 9.594047], [10.639615, 10.13705, 13.21066], [7.608069, 10.090743, 13.223313], [4.785359, 4.576136, 7.000098], [3.656837, 6.436183, 8.62301], [2.431614, 4.619371, 7.003341], [3.608674, 4.596593, 10.602996], [0.909037, 4.592107, 11.567515], [0.96499, 6.435538, 9.592802], [5.16702, 6.467536, 13.209614], [2.151992, 6.400781, 13.15123], [10.161283, 4.575899, 7.000525], [9.033017, 6.437097, 8.622849], [7.80762, 4.619598, 7.00345], [8.983346, 4.599125, 10.60348], [6.293035, 4.603308, 11.575849], [6.344804, 6.437849, 9.596957], [10.549697, 6.454852, 13.222156], [7.522667, 6.418482, 13.199878], [4.690637, 0.898505, 7.000384], [3.562299, 2.758582, 8.623225], [2.33691, 0.941625, 7.003016], [3.515494, 0.920753, 10.603965], [0.827114, 0.91289, 11.574008], [0.873835, 2.754795, 9.595649], [5.077085, 2.777251, 13.21368], [2.046678, 2.737761, 13.191383], [10.066963, 0.898143, 7.000895], [8.938504, 2.758941, 8.623805], [7.713403, 0.941889, 7.003663], [8.892491, 0.919451, 10.603218], [6.207854, 0.925374, 11.571207], [6.249809, 2.762362, 9.597237], [10.443674, 2.761794, 13.196518], [7.432987, 2.754699, 13.190061], [4.974235, 11.932081, 7.000651], [3.845495, 13.792804, 8.623163], [2.620399, 11.975344, 7.00293], [3.799603, 11.955029, 10.601779], [1.112918, 11.947965, 11.575334], [1.15918, 13.789444, 9.597798], [5.351263, 13.816149, 13.162493], [2.327967, 13.768438, 13.224376], [10.350723, 11.931813, 7.000365], [9.221963, 13.79189, 8.623478], [7.997106, 11.9753, 7.003053], [9.177886, 11.95239, 10.604339], [6.49911, 11.956706, 11.567258], [6.536397, 13.795242, 9.594364], [10.724855, 13.800845, 13.187603], [7.706992, 13.783653, 13.214579], [8.431982, 12.207398, 16.727981], [7.752448, 9.963379, 17.958097], [7.729673, 9.981307, 20.473373], [6.141151, 11.76899, 22.145204], [8.445327, 12.202154, 23.442181], [9.307941, 8.201231, 16.722723], [8.619582, 5.95829, 17.952851], [8.602813, 5.966315, 20.46923], [7.01388, 7.754623, 22.144323], [9.319041, 8.189005, 23.439405], [10.182131, 4.193948, 16.732526], [9.491615, 1.947513, 17.953655], [9.477275, 1.956997, 20.469689], [7.889591, 3.740927, 22.143489], [10.193194, 4.177242, 23.440454], [4.553627, 13.548866, 16.752794], [3.865647, 11.3036, 17.964366], [3.852925, 11.315276, 20.47751], [2.263465, 13.106014, 22.144027], [4.569722, 13.540891, 23.440027], [5.434172, 9.530669, 16.757135], [4.744412, 7.286138, 17.966504], [4.729254, 7.301817, 20.479775], [3.139395, 9.093016, 22.141991], [5.444124, 9.52795, 23.441438], [6.306557, 5.515251, 16.748032], [5.615716, 3.273171, 17.962313], [5.60376, 3.288517, 20.476795], [4.012356, 5.08281, 22.147934], [6.318693, 5.513163, 23.44021], [7.178429, 1.503243, 16.740446], [6.870446, 13.973107, 17.960048], [6.854796, 13.988398, 20.474263], [4.887721, 1.07225, 22.144767], [7.191829, 1.500951, 23.440603], [1.554925, 10.886189, 16.750263], [0.858702, 8.633661, 17.958075], [0.847182, 8.646105, 20.472735], [10.014924, 10.433086, 22.145177], [1.569213, 10.864381, 23.439229], [2.433046, 6.868502, 16.757781], [1.737485, 4.612986, 17.960839], [1.725231, 4.632441, 20.475397], [10.887413, 6.419254, 22.143195], [2.439743, 6.852856, 23.440391], [3.307046, 2.849614, 16.749163], [2.609338, 0.603944, 17.964595], [2.59897, 0.619542, 20.478438], [1.011262, 2.407989, 22.145722], [3.315667, 2.840817, 23.443139], [0.304516, 0.182932, 16.740516], [10.732948, 12.645433, 17.958992], [10.727093, 12.655789, 20.473522], [9.141084, 14.443029, 22.143218], [0.313693, 0.164615, 23.441373]]}}, "notes_on_the_results": {"warnings": ["One barrier is too near zero for this method to settle the type of alignment."]}, "run_times": ["r²SCAN+rVV10 relaxation of a free sheet in VASP, on 9×6 k-points (8 atoms): 1,278 s on 16 vCPUs (Intel Xeon).", "r²SCAN and HSE06 bands of a free sheet in VASP, on 12×10 k-points (8 atoms): 581 s on 60 vCPUs (AMD EPYC).", "r²SCAN bands of a free sheet with spin–orbit coupling in VASP, on 12×10 k-points (8 atoms): 486 s on 60 vCPUs (Intel Xeon).", "r²SCAN+rVV10 relaxation of a free sheet in VASP, on 8×8 k-points (5 atoms): 721 s on 16 vCPUs (AMD EPYC).", "r²SCAN and HSE06 bands of a free sheet in VASP, on 12×12 k-points (5 atoms): 525 s on 16 vCPUs (Intel Xeon).", "r²SCAN bands of a free sheet with spin–orbit coupling in VASP, on 24×24 k-points (5 atoms): 746 s on 16 vCPUs (AMD EPYC).", "r²SCAN+rVV10 search for the stack's spacing in VASP, on 2×2 k-points (119 atoms): 2,571 s on 60 vCPUs (Intel Xeon).", "r²SCAN+rVV10 relaxation of the stack in VASP, on 2×2 k-points (119 atoms): 4,437 s on 60 vCPUs (Intel Xeon).", "r²SCAN+rVV10 energy and dipole of the stack in VASP, on 2×2 k-points (119 atoms): 1,500 s on 60 vCPUs (Intel Xeon).", "r²SCAN+rVV10 energy and dipole of the stack's lower sheet in VASP, on 2×2 k-points (64 atoms): 1,300 s on 60 vCPUs (AMD EPYC).", "r²SCAN+rVV10 energy and dipole of the stack's upper sheet in VASP, on 2×2 k-points (55 atoms): 637 s on 60 vCPUs (Intel Xeon)."]}